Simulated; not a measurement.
{"formula": "Zr4Rh2N", "space_group": "Fd-3m", "property": "Bader charges", "method": {"name": "r²SCAN, with Bader's analysis of the density", "program": "our DFT code", "known_error": "In our tests on over 100 crystals, our DFT code's and VASP's mean charges of an element differed by 0.01 e in the median, and by about 0.3 e at most, in perchlorates, where our DFT code's match a calculation with all the electrons."}, "notes": ["Sites are numbered by element in the order of the structure's list, and are given only where an element's atoms differ by 0.05 e or more.", "A Bader charge is not an oxidation state: in a salt it's usually smaller, and in an alloy it also counts how the atoms share the space.", "Our own script averages the atoms' charges, and gives any maximum of the density on a bond between two like atoms of a non-metal or metalloid to those atoms.", "Electrons between the atoms, as in an electride, count as an atom's unless the density has a maximum there."], "structure": {"origin_choice": 2, "cell": {"a": 12.393}, "sites": [["Zr", "16c", 0, 0, 0], ["Zr", "48f", 0.4421, 0.125, 0.125], ["Rh", "32e", 0.2163, 0.2163, 0.2163], ["N", "16d", 0.5, 0.5, 0.5]], "relaxed_in": "r²SCAN", "starting_structure": "a calculated one from the Materials Project"}, "values": {"mean_charges_e": {"Zr": 1.5, "Rh": -2.05, "N": -1.9}, "charges_of_unlike_sites_e": {"Zr1": 1.36, "Zr2": 1.54}, "mean_basin_volumes_Å3": {"Zr": 14.3, "Rh": 24.7, "N": 12.4}}, "ground_state": {"method": "r²SCAN", "program": "our DFT code", "energy_above_hull_meV_per_atom": 0, "magnetic_order": "none"}, "run_times": {"this_property": ["Our DFT code, r²SCAN single point with Bader charges (28 atoms, 6×6×6 k-mesh): 19 s on 16 vCPUs (AMD EPYC)."]}}